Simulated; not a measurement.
{"series": "the step X• + H₂O → X–OH + H (X is the site's own atom), at the dangling bonds in a stack of SiO₂ on relaxed Si₀.₂₅Ge₀.₇₅(001)", "what_changes": "the site", "about": "These values are gathered from the members' own records, and the series may have further members that aren't given here. A pair of members is compared in the methods that have both. The methods disagree on it if two put it in opposite orders, each by more than any stated margin, and it's otherwise too close to tell if one is within that margin. Signs are counted likewise. A percentage is null where the mean size is within the margin. Agreement between methods doesn't show that they're right.", "quantities": [{"quantity": "the reverse barrier, in eV", "methods_and_checks": ["Plane-wave PAW DFT, with waves that fade out about a cutoff of 510 eV and end at 561, the one k-point (¼, ¼, ¼) and 0.01 eV of Gaussian smearing. A learned potential proposed each route, and r²SCAN and HSE06 each relaxed its ends and its elastic band, unless a member's note says otherwise. The other hybrids are single points on HSE06's path, and the other functionals on r²SCAN's. Each member has its own lowest route, so the partner atoms can differ, as well as what the series changes. A route has a start and an end. Each is this route's own local minimum, with the reactants or the products side by side, and their lowest form can lie well under it. A site alone was relaxed once from the clean stack's structure, with no search for lower forms. Against 10 measured activation energies of H₂'s reaction with dangling bonds and of the H's loss, with zero-point terms, HSE06 was 0.35 eV off on average (16% of their size). That missed our marks, but beat predicting no change between like cases. The others' mean misses were: HISS 0.36 eV (17%), r²SCAN 0.39 eV (18%). At the Si and Ge of a channel, its barriers counted from H₂ in the gas were on average 0.33 eV too low (21%), and its energies to free an H atom 0.48 eV too high (18%). Some of the measured barriers count from H₂ dissolved in the oxide, which could move that first error by 0.1 eV (6%) either way. Those are all in Si, SiGe, SiC or SiO₂, and no other material's, passivant's or step's energy was checked. On SiO₂ on relaxed Si₀.₂₅Ge₀.₇₅(001): The alloy's order has two planes of pure Ge and two of half Ge in turn, which a trend with depth will follow."], "members": [{"member": "a dangling bond on Ge, backed by two Ge and one Si, at H109, 0.5 Å into the Si₀.₂₅Ge₀.₇₅ from interface 2, relaxed Si₀.₂₅Ge₀.₇₅(001) under SiO₂", "note": "In HSE06 and r²SCAN the step between the relaxed ends differs from its name, as Ge3–O213 is bonded at both ends. In HSE06 and r²SCAN the H that is given off ends bonded to Si10, and not as a free atom. In HSE06 and r²SCAN an atom over 5 Å away moves by over 0.4 Å between the ends, so the energies may include a change in the stack itself. In r²SCAN another route's start, with the reactants placed otherwise, lies 0.52 eV under this one's, so the barrier from there is that much higher.", "HSE06": 0.83, "HISS": 1.02, "LC-ωPBE": 1.12, "r²SCAN": 0.78, "r²SCAN+rVV10": 0.76, "RPBE": 0.67}, {"member": "a dangling bond on Ge, backed by two Ge and one Si, at H112, 0.5 Å into the Si₀.₂₅Ge₀.₇₅ from interface 2, relaxed Si₀.₂₅Ge₀.₇₅(001) under SiO₂", "note": "In HSE06 and r²SCAN the H that is given off ends bonded to Ge9, and not as a free atom. In HSE06 and r²SCAN the program warned that an end may lie above its minimum, which would make the barrier from it too low. In HSE06 the path passes a well of at least 0.52 eV, so it is more than one step, and only one of its tops was climbed. In HSE06 the path dips at least 0.52 eV under its end on that side of the top, so the barrier from that dip is higher. In r²SCAN the path passes a well of at least 0.35 eV, so it is more than one step, and only one of its tops was climbed. In r²SCAN the path dips at least 0.35 eV under its end on that side of the top, so the barrier from that dip is higher.", "HSE06": 0.27, "HISS": 0.31, "LC-ωPBE": 0.29, "r²SCAN": 0.27, "r²SCAN+rVV10": 0.26, "RPBE": 0.27}, {"member": "a dangling bond on Ge, backed by two Si and one Ge, at H106, 0.9 Å into the Si₀.₂₅Ge₀.₇₅ from interface 1, relaxed Si₀.₂₅Ge₀.₇₅(001) under SiO₂", "note": "In HSE06 and r²SCAN the H that is given off ends bonded to Si90, and not as a free atom. In r²SCAN another route's end, with the products placed otherwise, lies 0.09 eV under this one's, so the barrier from there is that much higher.", "HSE06": 0.45, "HISS": 0.55, "LC-ωPBE": 0.59, "r²SCAN": 0.47, "r²SCAN+rVV10": 0.46, "RPBE": 0.39}, {"member": "a dangling bond on Ge, backed by two Si and one Ge, at H107, 1.4 Å into the Si₀.₂₅Ge₀.₇₅ from interface 1, relaxed Si₀.₂₅Ge₀.₇₅(001) under SiO₂", "note": "In HSE06 and r²SCAN the H that is given off ends bonded to Si92, and not as a free atom.", "HSE06": 0.95, "HISS": 1.11, "LC-ωPBE": 1.14, "r²SCAN": 0.96, "r²SCAN+rVV10": 0.95, "RPBE": 0.8}], "agreement": {"margin": 0.05, "all methods": {"on_each_member's_sign": {"agree": 4, "disagree": 0}, "on_each_pair's_order": {"agree": 5, "disagree": 0, "too_close_to_tell": 1}}, "HISS against HSE06": {"on_each_member's_sign": {"agree": 4, "disagree": 0}, "on_each_pair's_order": {"agree": 6, "disagree": 0}, "mean_difference": 0.123, "mean_absolute_difference_as_percent_of_the_mean_size": 19.6, "mean_absolute_difference_in_changes_between_members_as_percent_of_their_mean_size": 21.1}, "LC-ωPBE against HSE06": {"on_each_member's_sign": {"agree": 4, "disagree": 0}, "on_each_pair's_order": {"agree": 5, "disagree": 0, "too_close_to_tell": 1}, "mean_difference": 0.16, "mean_absolute_difference_as_percent_of_the_mean_size": 25.6, "mean_absolute_difference_in_changes_between_members_as_percent_of_their_mean_size": 35.5}, "r²SCAN against HSE06": {"on_each_member's_sign": {"agree": 4, "disagree": 0}, "on_each_pair's_order": {"agree": 6, "disagree": 0}, "mean_difference": -0.005, "mean_absolute_difference_as_percent_of_the_mean_size": 3.2, "mean_absolute_difference_in_changes_between_members_as_percent_of_their_mean_size": 9.1}, "r²SCAN+rVV10 against HSE06": {"on_each_member's_sign": {"agree": 4, "disagree": 0}, "on_each_pair's_order": {"agree": 6, "disagree": 0}, "mean_difference": -0.0175, "mean_absolute_difference_as_percent_of_the_mean_size": 3.6, "mean_absolute_difference_in_changes_between_members_as_percent_of_their_mean_size": 10.3}, "RPBE against HSE06": {"on_each_member's_sign": {"agree": 4, "disagree": 0}, "on_each_pair's_order": {"agree": 6, "disagree": 0}, "mean_difference": -0.0925, "mean_absolute_difference_as_percent_of_the_mean_size": 14.8, "mean_absolute_difference_in_changes_between_members_as_percent_of_their_mean_size": 23.6}}}, {"quantity": "the top's height over the separated reactants, with the site neutral, any molecule in the gas and any carrier at the band edge of Si₀.₂₅Ge₀.₇₅, in eV", "methods_and_checks": ["Plane-wave PAW DFT, with waves that fade out about a cutoff of 510 eV and end at 561, the one k-point (¼, ¼, ¼) and 0.01 eV of Gaussian smearing. A learned potential proposed each route, and r²SCAN and HSE06 each relaxed its ends and its elastic band, unless a member's note says otherwise. The other hybrids are single points on HSE06's path, and the other functionals on r²SCAN's. Each member has its own lowest route, so the partner atoms can differ, as well as what the series changes. A route has a start and an end. Each is this route's own local minimum, with the reactants or the products side by side, and their lowest form can lie well under it. A site alone was relaxed once from the clean stack's structure, with no search for lower forms. Against 10 measured activation energies of H₂'s reaction with dangling bonds and of the H's loss, with zero-point terms, HSE06 was 0.35 eV off on average (16% of their size). That missed our marks, but beat predicting no change between like cases. The others' mean misses were: HISS 0.36 eV (17%), r²SCAN 0.39 eV (18%). At the Si and Ge of a channel, its barriers counted from H₂ in the gas were on average 0.33 eV too low (21%), and its energies to free an H atom 0.48 eV too high (18%). Some of the measured barriers count from H₂ dissolved in the oxide, which could move that first error by 0.1 eV (6%) either way. Those are all in Si, SiGe, SiC or SiO₂, and no other material's, passivant's or step's energy was checked. On SiO₂ on relaxed Si₀.₂₅Ge₀.₇₅(001): The alloy's order has two planes of pure Ge and two of half Ge in turn, which a trend with depth will follow."], "members": [{"member": "a dangling bond on Ge, backed by two Ge and one Si, at H109, 0.5 Å into the Si₀.₂₅Ge₀.₇₅ from interface 2, relaxed Si₀.₂₅Ge₀.₇₅(001) under SiO₂", "note": "In HSE06 and r²SCAN the step between the relaxed ends differs from its name, as Ge3–O213 is bonded at both ends. In HSE06 and r²SCAN the H that is given off ends bonded to Si10, and not as a free atom. In HSE06 and r²SCAN an atom over 5 Å away moves by over 0.4 Å between the ends, so the energies may include a change in the stack itself. In r²SCAN another route's start, with the reactants placed otherwise, lies 0.52 eV under this one's, so the barrier from there is that much higher.", "HSE06": 1.13, "HISS": 1.23, "LC-ωPBE": 1.22, "r²SCAN": 0.83, "r²SCAN+rVV10": 0.62, "RPBE": 1.42}, {"member": "a dangling bond on Ge, backed by two Ge and one Si, at H112, 0.5 Å into the Si₀.₂₅Ge₀.₇₅ from interface 2, relaxed Si₀.₂₅Ge₀.₇₅(001) under SiO₂", "note": "In HSE06 and r²SCAN the H that is given off ends bonded to Ge9, and not as a free atom. In HSE06 and r²SCAN the program warned that an end may lie above its minimum, which would make the barrier from it too low. In HSE06 the path passes a well of at least 0.52 eV, so it is more than one step, and only one of its tops was climbed. In HSE06 the path dips at least 0.52 eV under its end on that side of the top, so the barrier from that dip is higher. In r²SCAN the path passes a well of at least 0.35 eV, so it is more than one step, and only one of its tops was climbed. In r²SCAN the path dips at least 0.35 eV under its end on that side of the top, so the barrier from that dip is higher.", "HSE06": 1.82, "HISS": 1.94, "LC-ωPBE": 1.96, "r²SCAN": 1.55, "r²SCAN+rVV10": 1.36, "RPBE": 2.04}, {"member": "a dangling bond on Ge, backed by two Si and one Ge, at H106, 0.9 Å into the Si₀.₂₅Ge₀.₇₅ from interface 1, relaxed Si₀.₂₅Ge₀.₇₅(001) under SiO₂", "note": "In HSE06 and r²SCAN the H that is given off ends bonded to Si90, and not as a free atom. In r²SCAN another route's end, with the products placed otherwise, lies 0.09 eV under this one's, so the barrier from there is that much higher.", "HSE06": 1.09, "HISS": 1.22, "LC-ωPBE": 1.28, "r²SCAN": 0.79, "r²SCAN+rVV10": 0.59, "RPBE": 1.28}, {"member": "a dangling bond on Ge, backed by two Si and one Ge, at H107, 1.4 Å into the Si₀.₂₅Ge₀.₇₅ from interface 1, relaxed Si₀.₂₅Ge₀.₇₅(001) under SiO₂", "note": "In HSE06 and r²SCAN the H that is given off ends bonded to Si92, and not as a free atom.", "HSE06": 1.68, "HISS": 1.76, "LC-ωPBE": 1.77, "r²SCAN": 1.39, "r²SCAN+rVV10": 1.18, "RPBE": 2.0}], "agreement": {"margin": 0.05, "all methods": {"on_each_member's_sign": {"agree": 4, "disagree": 0}, "on_each_pair's_order": {"agree": 4, "disagree": 1, "too_close_to_tell": 1}}, "HISS against HSE06": {"on_each_member's_sign": {"agree": 4, "disagree": 0}, "on_each_pair's_order": {"agree": 5, "disagree": 0, "too_close_to_tell": 1}, "mean_difference": 0.107, "mean_absolute_difference_as_percent_of_the_mean_size": 7.5, "mean_absolute_difference_in_changes_between_members_as_percent_of_their_mean_size": 6.2}, "LC-ωPBE against HSE06": {"on_each_member's_sign": {"agree": 4, "disagree": 0}, "on_each_pair's_order": {"agree": 5, "disagree": 0, "too_close_to_tell": 1}, "mean_difference": 0.128, "mean_absolute_difference_as_percent_of_the_mean_size": 8.9, "mean_absolute_difference_in_changes_between_members_as_percent_of_their_mean_size": 12.8}, "r²SCAN against HSE06": {"on_each_member's_sign": {"agree": 4, "disagree": 0}, "on_each_pair's_order": {"agree": 5, "disagree": 0, "too_close_to_tell": 1}, "mean_difference": -0.29, "mean_absolute_difference_as_percent_of_the_mean_size": 20.3, "mean_absolute_difference_in_changes_between_members_as_percent_of_their_mean_size": 3.6}, "r²SCAN+rVV10 against HSE06": {"on_each_member's_sign": {"agree": 4, "disagree": 0}, "on_each_pair's_order": {"agree": 5, "disagree": 0, "too_close_to_tell": 1}, "mean_difference": -0.492, "mean_absolute_difference_as_percent_of_the_mean_size": 34.4, "mean_absolute_difference_in_changes_between_members_as_percent_of_their_mean_size": 5.5}, "RPBE against HSE06": {"on_each_member's_sign": {"agree": 4, "disagree": 0}, "on_each_pair's_order": {"agree": 4, "disagree": 0, "too_close_to_tell": 2}, "mean_difference": 0.255, "mean_absolute_difference_as_percent_of_the_mean_size": 17.8, "mean_absolute_difference_in_changes_between_members_as_percent_of_their_mean_size": 16.8}}}, {"quantity": "the barrier from the start, in eV", "methods_and_checks": ["Plane-wave PAW DFT, with waves that fade out about a cutoff of 510 eV and end at 561, the one k-point (¼, ¼, ¼) and 0.01 eV of Gaussian smearing. A learned potential proposed each route, and r²SCAN and HSE06 each relaxed its ends and its elastic band, unless a member's note says otherwise. The other hybrids are single points on HSE06's path, and the other functionals on r²SCAN's. Each member has its own lowest route, so the partner atoms can differ, as well as what the series changes. A route has a start and an end. Each is this route's own local minimum, with the reactants or the products side by side, and their lowest form can lie well under it. A site alone was relaxed once from the clean stack's structure, with no search for lower forms. Against 10 measured activation energies of H₂'s reaction with dangling bonds and of the H's loss, with zero-point terms, HSE06 was 0.35 eV off on average (16% of their size). That missed our marks, but beat predicting no change between like cases. The others' mean misses were: HISS 0.36 eV (17%), r²SCAN 0.39 eV (18%). At the Si and Ge of a channel, its barriers counted from H₂ in the gas were on average 0.33 eV too low (21%), and its energies to free an H atom 0.48 eV too high (18%). Some of the measured barriers count from H₂ dissolved in the oxide, which could move that first error by 0.1 eV (6%) either way. Those are all in Si, SiGe, SiC or SiO₂, and no other material's, passivant's or step's energy was checked. On SiO₂ on relaxed Si₀.₂₅Ge₀.₇₅(001): The alloy's order has two planes of pure Ge and two of half Ge in turn, which a trend with depth will follow."], "members": [{"member": "a dangling bond on Ge, backed by two Ge and one Si, at H112, 0.5 Å into the Si₀.₂₅Ge₀.₇₅ from interface 2, relaxed Si₀.₂₅Ge₀.₇₅(001) under SiO₂", "note": "In HSE06 and r²SCAN the H that is given off ends bonded to Ge9, and not as a free atom. In HSE06 and r²SCAN the program warned that an end may lie above its minimum, which would make the barrier from it too low. In HSE06 the path passes a well of at least 0.52 eV, so it is more than one step, and only one of its tops was climbed. In HSE06 the path dips at least 0.52 eV under its end on that side of the top, so the barrier from that dip is higher. In r²SCAN the path passes a well of at least 0.35 eV, so it is more than one step, and only one of its tops was climbed. In r²SCAN the path dips at least 0.35 eV under its end on that side of the top, so the barrier from that dip is higher.", "HSE06": 1.93, "HISS": 2.05, "LC-ωPBE": 2.01, "r²SCAN": 1.82, "r²SCAN+rVV10": 1.81, "RPBE": 1.97}, {"member": "a dangling bond on Ge, backed by two Si and one Ge, at H106, 0.9 Å into the Si₀.₂₅Ge₀.₇₅ from interface 1, relaxed Si₀.₂₅Ge₀.₇₅(001) under SiO₂", "note": "In HSE06 and r²SCAN the H that is given off ends bonded to Si90, and not as a free atom. In r²SCAN another route's end, with the products placed otherwise, lies 0.09 eV under this one's, so the barrier from there is that much higher.", "HSE06": 1.1, "HISS": 1.28, "LC-ωPBE": 1.29, "r²SCAN": 0.99, "r²SCAN+rVV10": 0.98, "RPBE": 0.93}, {"member": "a dangling bond on Ge, backed by two Si and one Ge, at H107, 1.4 Å into the Si₀.₂₅Ge₀.₇₅ from interface 1, relaxed Si₀.₂₅Ge₀.₇₅(001) under SiO₂", "note": "In HSE06 and r²SCAN the H that is given off ends bonded to Si92, and not as a free atom.", "HSE06": 1.52, "HISS": 1.69, "LC-ωPBE": 1.66, "r²SCAN": 1.46, "r²SCAN+rVV10": 1.46, "RPBE": 1.35}], "agreement": {"margin": 0.05, "all methods": {"on_each_member's_sign": {"agree": 3, "disagree": 0}, "on_each_pair's_order": {"agree": 3, "disagree": 0}}, "HISS against HSE06": {"on_each_member's_sign": {"agree": 3, "disagree": 0}, "on_each_pair's_order": {"agree": 3, "disagree": 0}, "mean_difference": 0.157, "mean_absolute_difference_as_percent_of_the_mean_size": 10.3, "mean_absolute_difference_in_changes_between_members_as_percent_of_their_mean_size": 7.2}, "LC-ωPBE against HSE06": {"on_each_member's_sign": {"agree": 3, "disagree": 0}, "on_each_pair's_order": {"agree": 3, "disagree": 0}, "mean_difference": 0.137, "mean_absolute_difference_as_percent_of_the_mean_size": 9.0, "mean_absolute_difference_in_changes_between_members_as_percent_of_their_mean_size": 13.3}, "r²SCAN against HSE06": {"on_each_member's_sign": {"agree": 3, "disagree": 0}, "on_each_pair's_order": {"agree": 3, "disagree": 0}, "mean_difference": -0.0933, "mean_absolute_difference_as_percent_of_the_mean_size": 6.2, "mean_absolute_difference_in_changes_between_members_as_percent_of_their_mean_size": 6.0}, "r²SCAN+rVV10 against HSE06": {"on_each_member's_sign": {"agree": 3, "disagree": 0}, "on_each_pair's_order": {"agree": 3, "disagree": 0}, "mean_difference": -0.1, "mean_absolute_difference_as_percent_of_the_mean_size": 6.6, "mean_absolute_difference_in_changes_between_members_as_percent_of_their_mean_size": 7.2}, "RPBE against HSE06": {"on_each_member's_sign": {"agree": 3, "disagree": 0}, "on_each_pair's_order": {"agree": 3, "disagree": 0}, "mean_difference": -0.1, "mean_absolute_difference_as_percent_of_the_mean_size": 8.4, "mean_absolute_difference_in_changes_between_members_as_percent_of_their_mean_size": 25.3}}}, {"quantity": "the reaction energy, in eV", "methods_and_checks": ["Plane-wave PAW DFT, with waves that fade out about a cutoff of 510 eV and end at 561, the one k-point (¼, ¼, ¼) and 0.01 eV of Gaussian smearing. A learned potential proposed each route, and r²SCAN and HSE06 each relaxed its ends and its elastic band, unless a member's note says otherwise. The other hybrids are single points on HSE06's path, and the other functionals on r²SCAN's. Each member has its own lowest route, so the partner atoms can differ, as well as what the series changes. A route has a start and an end. Each is this route's own local minimum, with the reactants or the products side by side, and their lowest form can lie well under it. A site alone was relaxed once from the clean stack's structure, with no search for lower forms. Against 10 measured activation energies of H₂'s reaction with dangling bonds and of the H's loss, with zero-point terms, HSE06 was 0.35 eV off on average (16% of their size). That missed our marks, but beat predicting no change between like cases. The others' mean misses were: HISS 0.36 eV (17%), r²SCAN 0.39 eV (18%). At the Si and Ge of a channel, its barriers counted from H₂ in the gas were on average 0.33 eV too low (21%), and its energies to free an H atom 0.48 eV too high (18%). Some of the measured barriers count from H₂ dissolved in the oxide, which could move that first error by 0.1 eV (6%) either way. Those are all in Si, SiGe, SiC or SiO₂, and no other material's, passivant's or step's energy was checked. On SiO₂ on relaxed Si₀.₂₅Ge₀.₇₅(001): The alloy's order has two planes of pure Ge and two of half Ge in turn, which a trend with depth will follow."], "members": [{"member": "a dangling bond on Ge, backed by two Ge and one Si, at H112, 0.5 Å into the Si₀.₂₅Ge₀.₇₅ from interface 2, relaxed Si₀.₂₅Ge₀.₇₅(001) under SiO₂", "note": "In HSE06 and r²SCAN the H that is given off ends bonded to Ge9, and not as a free atom. In HSE06 and r²SCAN the program warned that an end may lie above its minimum, which would make the barrier from it too low. In HSE06 the path passes a well of at least 0.52 eV, so it is more than one step, and only one of its tops was climbed. In HSE06 the path dips at least 0.52 eV under its end on that side of the top, so the barrier from that dip is higher. In r²SCAN the path passes a well of at least 0.35 eV, so it is more than one step, and only one of its tops was climbed. In r²SCAN the path dips at least 0.35 eV under its end on that side of the top, so the barrier from that dip is higher.", "HSE06": 1.66, "HISS": 1.74, "LC-ωPBE": 1.71, "r²SCAN": 1.55, "r²SCAN+rVV10": 1.55, "RPBE": 1.69}, {"member": "a dangling bond on Ge, backed by two Si and one Ge, at H106, 0.9 Å into the Si₀.₂₅Ge₀.₇₅ from interface 1, relaxed Si₀.₂₅Ge₀.₇₅(001) under SiO₂", "note": "In HSE06 and r²SCAN the H that is given off ends bonded to Si90, and not as a free atom. In r²SCAN another route's end, with the products placed otherwise, lies 0.09 eV under this one's, so the barrier from there is that much higher.", "HSE06": 0.65, "HISS": 0.74, "LC-ωPBE": 0.7, "r²SCAN": 0.52, "r²SCAN+rVV10": 0.51, "RPBE": 0.54}, {"member": "a dangling bond on Ge, backed by two Si and one Ge, at H107, 1.4 Å into the Si₀.₂₅Ge₀.₇₅ from interface 1, relaxed Si₀.₂₅Ge₀.₇₅(001) under SiO₂", "note": "In HSE06 and r²SCAN the H that is given off ends bonded to Si92, and not as a free atom.", "HSE06": 0.57, "HISS": 0.58, "LC-ωPBE": 0.52, "r²SCAN": 0.5, "r²SCAN+rVV10": 0.5, "RPBE": 0.55}], "agreement": {"margin": 0.05, "all methods": {"on_each_member's_sign": {"agree": 3, "disagree": 0}, "on_each_pair's_order": {"agree": 2, "disagree": 0, "too_close_to_tell": 1}}, "HISS against HSE06": {"on_each_member's_sign": {"agree": 3, "disagree": 0}, "on_each_pair's_order": {"agree": 3, "disagree": 0}, "mean_difference": 0.06, "mean_absolute_difference_as_percent_of_the_mean_size": 6.3, "mean_absolute_difference_in_changes_between_members_as_percent_of_their_mean_size": 7.3}, "LC-ωPBE against HSE06": {"on_each_member's_sign": {"agree": 3, "disagree": 0}, "on_each_pair's_order": {"agree": 3, "disagree": 0}, "mean_difference": 0.0167, "mean_absolute_difference_as_percent_of_the_mean_size": 5.2, "mean_absolute_difference_in_changes_between_members_as_percent_of_their_mean_size": 9.2}, "r²SCAN against HSE06": {"on_each_member's_sign": {"agree": 3, "disagree": 0}, "on_each_pair's_order": {"agree": 2, "disagree": 0, "too_close_to_tell": 1}, "mean_difference": -0.103, "mean_absolute_difference_as_percent_of_the_mean_size": 10.8, "mean_absolute_difference_in_changes_between_members_as_percent_of_their_mean_size": 5.5}, "r²SCAN+rVV10 against HSE06": {"on_each_member's_sign": {"agree": 3, "disagree": 0}, "on_each_pair's_order": {"agree": 2, "disagree": 0, "too_close_to_tell": 1}, "mean_difference": -0.107, "mean_absolute_difference_as_percent_of_the_mean_size": 11.1, "mean_absolute_difference_in_changes_between_members_as_percent_of_their_mean_size": 6.4}, "RPBE against HSE06": {"on_each_member's_sign": {"agree": 3, "disagree": 0}, "on_each_pair's_order": {"agree": 2, "disagree": 0, "too_close_to_tell": 1}, "mean_difference": -0.0333, "mean_absolute_difference_as_percent_of_the_mean_size": 5.6, "mean_absolute_difference_in_changes_between_members_as_percent_of_their_mean_size": 12.8}}}]}